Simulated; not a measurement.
{"formula": "SiC", "space_group": "F-43m", "property": "the electronic and static permittivities, Born charges and optical vibrations at Γ", "method": {"name": "the dielectric response, starting from the crystal as relaxed in r²SCAN+D4", "program": "our DFT code", "run_in": "r²SCAN+D4", "as_run": ["Our DFT code calculated the response to a field by perturbation theory in r²SCAN, and the vibrations at Γ from displacements in r²SCAN+D4, for the relaxed crystal."], "by_quantity": ["birefringence: r²SCAN, of the electrons alone, at long wavelengths; in size", "electronic permittivity: r²SCAN", "refractive index: r²SCAN, of the electrons alone, at long wavelengths"], "in_general": "Perturbation theory gives the electronic permittivity and, except in most magnets, the Born charges. Where it can't take the ground state's functional, another stands in. Harmonic vibrations give the ions' part. Against measurements, r²SCAN's electronic permittivity was typically 5% off (HSE06's 2%), at worst 31% high or 66% low, and the top frequency 3%. Across 120 crystals, r²SCAN's static permittivity was typically 4% off below 20, and 21% above. Our DFT code gives the electrons' response and force constants. A repeat uses VASP. Our own scripts take slopes where runs give only forces or Berry phases, impose symmetry and sum rules, find the modes, and apply Gonze and Lee's formulas."}, "notes": ["Our DFT code calculated the response to a field by perturbation theory in r²SCAN, and the vibrations at Γ from displacements in r²SCAN+D4, for the relaxed crystal."], "values": {"electronic_permittivity": "6.5 (in r²SCAN)", "static_permittivity": 9.8, "refractive_index": "2.55 (in r²SCAN)", "birefringence": "0 (in r²SCAN)", "lowest_optical_vibration_at_Γ_in_cm⁻¹": 805, "highest_vibration_at_Γ_without_the_longitudinal_shift_in_cm⁻¹": 805, "highest_vibration_at_Γ_with_the_longitudinal_shift_in_cm⁻¹": 986}, "structure": {"cell": {"a": 4.347}, "sites": [["Si", "4a", 0, 0, 0], ["C", "4c", 0.25, 0.25, 0.25]], "relaxed_in": "r²SCAN+D4", "starting_structure": "a measured one from the Crystallography Open Database"}, "notes_on_the_results": {"notes": ["Electronic permittivity ε∞, with the ions held: 6.50. Well below the gap and above the vibrations, the mean gives a refractive index of 2.550.", "Born charges in e, as means over directions: Si +2.72, C −2.72.", "Static permittivity, with the ions free and the cell held: 9.77. The ions' part comes from the vibration at 805 cm⁻¹, whose kinetic energy is 70% C and 30% Si.", "Optical vibrations at Γ, without the longitudinal shift, in cm⁻¹: 805* (×3). Those marked * are infrared-active. With the field that a long polar wave brings, the highest frequency in any direction is 986 cm⁻¹."]}, "run_times": {"this_calculation": ["Our DFT code, r²SCAN+D4 finite-difference Γ-point phonons with their ground state (2 atoms, 432 k-points): 4 s on 4 vCPUs (Intel Xeon).", "Our DFT code, r²SCAN DFPT permittivity and Born charges with their ground state (2 atoms, 432 k-points, 576-point k-mesh for the field's response in a reduced basis): 6 s on 4 vCPUs (Intel Xeon).", "Together these used 40 vCPU-seconds."]}}